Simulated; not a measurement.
{"formula": "Sc2GeTe4", "space_group": "C2/m", "property": "dielectric response", "method": {"name": "r²SCAN perturbation theory for the field, and r²SCAN+rVV10 finite displacements for the vibrations, at 0 K", "program": "dft", "known_error": "In our tests against measurements, in r²SCAN, electronic permittivities over 5, in transition metals' compounds, were typically 16% too high (12 crystals), and static ones over 40 were from 6 to 130% too high, the largest worst (8, mostly measured at room temperature)."}, "notes": ["In our tests on crystals that have gaps under 1.5 eV and no Pb or Bi, the electronic permittivity was up to 40% off.", "The indices and the reflectance, at normal incidence, hold well below the gap and above the vibrations, and the polarisability is by Clausius and Mossotti's relation. A single permittivity is a mean over directions, and the single index and the reflectance follow from the mean electronic permittivity. The principal indices are listed lowest first, and the birefringence is their spread.", "Tensors have x along a and y in the plane of a and b, and a Born tensor is that of the atom at its site's listed position, with a row for each direction of the field. An element's sites are numbered in the structure's order.", "The listed frequencies are harmonic, at Γ and transverse, with each degenerate set given once. Stability away from Γ wasn't calculated.", "The values leave out spin–orbit coupling.", "The remaining notes are on the crystal's structure and ground state.", "With spin–orbit coupling a gap in r²SCAN+rVV10 is usually too narrow, so it needn't be nearer the real one than the gap without."], "caution": "Some of these results are doubtful; see the notes after them.", "structure": {"cell": {"a": 15.418, "b": 4.139, "c": 7.21, "beta": 116.27}, "sites": [["Sc", "4i", 0.2596, 0, 0.2782], ["Ge", "2a", 0, 0, 0], ["Te", "4i", 0.1211, 0, 0.4554], ["Te", "4i", 0.3653, 0, 0.0242]], "relaxed_in": "r²SCAN+rVV10", "starting_structure": "a calculated one from the Alexandria database"}, "values": {"static_permittivity": 47.9, "electronic_permittivity": 15.2, "ionic_permittivity": 32.7, "refractive_index": 3.89, "principal_refractive_indices": [3.674, 3.988, 4.012], "birefringence": 0.338, "reflectance_below_the_gap": 0.35, "electronic_polarisability_Å3_per_formula_unit": 40.6, "static_permittivity_tensor": [[55.5, 0, 21.2], [0, 50.3, 0], [21.2, 0, 37.8]], "electronic_permittivity_tensor": [[14.9, 0, 1.3], [0, 15.9, 0], [1.3, 0, 14.7]], "born_charges_e": [{"site": "Sc", "mean": 4.04, "tensor": [[3.35, 0, -0.32], [0, 4.48, 0], [-0.08, 0, 4.29]]}, {"site": "Ge", "mean": 5.0, "tensor": [[5.72, 0, 1.63], [0, 5.12, 0], [1.72, 0, 4.15]]}, {"site": "Te1", "mean": -2.75, "tensor": [[-1.67, 0, -0.54], [0, -2.59, 0], [-0.75, 0, -3.99]]}, {"site": "Te2", "mean": -3.79, "tensor": [[-4.54, 0, 0.05], [0, -4.45, 0], [-0.03, 0, -2.37]]}], "infrared_active_frequencies_cm-1": [59, 70, 85, 88, 108, 127, 172, 176, 246], "permittivity_that_each_adds": [5.61, 15.2, 0.54, 2.75, 1.46, 0.58, 3.12, 3.06, 0.39], "other_optical_frequencies_cm-1": [71, 72, 88, 104, 111, 126, 172, 188, 242], "highest_polar_longitudinal_frequency_cm-1": 259}, "ground_state": {"method": "r²SCAN+rVV10", "program": "dft", "energy_above_hull_meV_per_atom": 52, "magnetic_order": "none"}, "notes_on_the_results": {"notes": ["The least direct gap is only 0.87 eV in r²SCAN, whose gaps are usually too narrow, so the electronic permittivity and the figures that follow from it may be too large. In our tests r²SCAN's ε∞ was 7% above measurement in GaAs, but 29% in Cu₂O, whose band edge has d states.", "Of the 32.7 that the ions add to the mean permittivity, 15.2 comes from the vibration at 70 cm⁻¹ (kinetic energy 55% Ge and 41% Te), 5.61 from that at 59 cm⁻¹ (85% Ge and 11% Te) and 3.12 from that at 172 cm⁻¹ (80% Sc and 20% Te). The polar vibrations' mean frequency, weighted by what each adds and taken over inverse squares, is 77 cm⁻¹.", "The lowest optical vibration's kinetic energy is 85% Ge and 11% Te, and the highest one's 82% Sc.", "The structure's symmetry forbids piezoelectricity.", "The remaining notes are on the crystal's structure and ground state.", "In r²SCAN+rVV10, a gap as narrow as this crystal's is often half the real one, or less."]}, "run_times": {"this_property": ["r²SCAN+rVV10 finite-difference Γ-point phonons with their ground state (7 atoms, 135 k-points): 61 s on 16 vCPUs (AMD EPYC).", "r²SCAN DFPT permittivity and Born charges with their ground state (7 atoms, 135 k-points, 525-point k-mesh for the density and further k-points of its own for the field's response): 71 s on 16 vCPUs (AMD EPYC).", "Together these used 35 vCPU-minutes."]}}